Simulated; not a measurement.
{"formula": "Ti4Mn3Ir", "space_group": "Pmmm", "property": "magnetocrystalline anisotropy and orbital moments", "method": {"name": "r²SCAN with spin–orbit coupling, in the projected form, by second variation, summed by tetrahedra", "program": "dft", "known_error": "On 20 ferromagnetic metals in our tests, given their measured structures and orders, it had the measured easy direction for 16 and the anisotropy constant within a factor of two for 10, but another order can reverse its sign. r²SCAN has no unique form for spins that can tilt. On 60 random magnets with small cells, in the DFT code but with smearing, older PAW data and coarser k-meshes, the spin–orbit part in its multicollinear form, which we trust less, differed from the projected form's by a median of 21%, and had the other sign for 6. In the projected form, second variation came within 10% of self-consistent runs for 56 of the 58 of those that had both."}, "notes": ["With so heavy an element, second variation can be a third off a self-consistent result.", "The anisotropy is for 0 K, and includes the dipolar energy. We haven't tested the orbital moments against measurements.", "An element's sites are numbered as they come in the structure.", "The remaining notes are on the crystal's structure and ground state.", "r²SCAN can give a metal moments that are too large, or that the real one lacks, and can choose the wrong order."], "values": {"anisotropy_constant_MJ_per_m3": 0.18, "anisotropy_energy_meV_per_magnetic_atom": 0.042, "easy_axis": "b", "hard_axis": "a", "direction_is_clear_of_the_k_point_error": true, "spin_magnetisation_T": 0.17, "orbital_moments_μB": {"spins along b": {"Ti1": -0.013, "Ti2": -0.011, "Ti3": -0.01, "Mn1": 0.018, "Mn2": 0.018, "Ir": 0.023}, "spins along c": {"Ti1": -0.012, "Ti2": -0.012, "Ti3": -0.012, "Mn1": 0.015, "Mn2": 0.018, "Ir": 0.021}}}, "structure": {"cell": {"a": 3.014, "b": 4.304, "c": 8.472}, "sites": [["Ti", "1a", 0, 0, 0], ["Ti", "1c", 0, 0, 0.5], ["Ti", "2r", 0, 0.5, 0.2402], ["Mn", "1f", 0.5, 0.5, 0], ["Mn", "2s", 0.5, 0, 0.2484], ["Ir", "1h", 0.5, 0.5, 0.5]], "relaxed_in": "r²SCAN", "starting_structure": "a calculated one from the Alexandria database"}, "ground_state": {"method": "r²SCAN", "program": "dft", "energy_above_hull_meV_per_atom": 14, "magnetic_order": "ferrimagnetic"}, "notes_on_the_results": {"notes": ["Spin–orbit coupling is added to the collinear state by second variation. In r²SCAN the spin moments within atomic spheres are Ti1 −0.62, Ti2 −0.46, Ti3 −0.54, Mn1 1.40, Mn2 1.53, Ir 0.09 μB. The magnetic atoms are taken to be those of Mn1 and Mn2.", "The easiest direction is b. Spins along c cost 0.042 meV per magnetic atom more, and along a, the hardest, 0.044. The barrier between the first two is K = 0.183 MJ/m³, to within about 0.037 from the k-points and how they are summed.", "In meV per magnetic atom, the energy along c less that along b is made of +0.0326 from spin–orbit coupling in second variation with smearing, +0.0081 from removing the smearing and +0.0012 from the dipolar fields between the atoms (without a sample's shape). Half the change in each element's spin–orbit energy is Ti −0.0035, Mn +0.0505, Ir −0.0099. That splits what two elements cause together equally between them, and would add up to the first part if second order were exact.", "Orbital moments are means over a site's atoms, projected on orthogonalised (Löwdin) atomic orbitals, in second variation, and positive where parallel to the atom's spin.", "The anisotropy field 2|K|/M would be 2.73 T and the hardness 2.85, but no field, magnetic hardness or energy product is given as a value where μ₀M is under 0.2 T.", "The dipolar part is summed over the spin density of the run without spin–orbit coupling. It leaves out each atom's field on itself, taking an atom to be all the points that lie nearest to it.", "In its projected form, r²SCAN sees the spin density only along the direction that is being tested, so a tilt of the spins away from that direction has no exchange field.", "The finest k-mesh has 13,230 points. The directions' energies are summed on it by tetrahedra, which have no smearing but converge more slowly with the k-mesh. The density, the spin and orbital moments and the elements' shares have a Gaussian smearing of 0.1 eV. The PAW data and the cutoff, of 627 eV, are the defaults of the DFT code."]}, "run_times": {"this_property": ["r²SCAN single point (8 atoms, 490 k-points, spin-polarised): 89 s on 4 vCPUs (Intel Xeon).", "NumPy and SciPy, dipolar sum over the spin density: 9 s on 4 vCPUs (Intel Xeon).", "r²SCAN single point with force-theorem magnetic anisotropy, continued from the converged state, 2 runs (8 atoms, 490 k-points, spin-polarised): 12 min (3,920-point k-mesh for the non-self-consistent bands) and 32 min (13,230-point k-mesh for the non-self-consistent bands) on 4 vCPUs (Intel Xeon).", "Together these used 3.0 vCPU-hours."]}}